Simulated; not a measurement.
{"formula": "LaRhO3", "space_group": "Pnma", "property": "point defect", "of": {"defect": "Mg on La's site"}, "method": {"name": "r²SCAN supercell at one k-point, searched from several starting structures in PBEsol, corrected for its size, and set against HSE06's band edges", "program": "VASP 6.6.1, with our DFT code for the band edges and the permittivity, and pydefect 0.10.1 for the correction", "known_error": "Twenty-four acceptors' levels were 0.26 eV from measured ones on average, and mostly too deep; formation energies were 0.5 eV off for Schottky and Frenkel pairs, nearly all in halides, and a like calculation of neutral oxygen vacancies was 0.8 eV off."}, "notes": ["Charges from +1 to −1 were calculated, in a supercell of 80 atoms whose images lie 11.0 Å apart. There, at one mean-value k-point, away from Γ, VASP relaxed eight defect structures with PBEsol, and then, with r²SCAN, the best at each charge that the defect held. A relaxation stops, often at its first step in the second functional, once it is predicted to gain under 4 meV more in the first or 8 meV in the second, and that gain is counted. One that runs out of steps may have up to 50 meV left. The size correction (after Kumagai and Oba) uses a static permittivity of 21 to 22 by axis.", "This method can miss carriers that trap themselves on low-spin Co in its oxides, so it may miss one on Rh here, and a shallow level may in truth be deep.", "Only the nearest neighbours are listed, so longer bonds may be left out."], "caution": "The crystal's structure or ground state is in some doubt; see the notes after the results.", "values": {"host_band_gap_eV": 2.13, "stable_charges": [0, -1], "transition_levels": [{"charges": "0/-1", "above_valence_band_eV": 0.06, "below_conduction_band_eV": 2.08, "kind": "shallow acceptor"}], "formation_energy_with_fermi_level_at_valence_band_top_eV": {"0": 1.96, "-1": 2.02}, "formation_energy_with_fermi_level_in_mid_gap_eV": 0.95, "growth_for_these_energies": {"favours_the_defect": "most", "chemical_potentials_from_elements_at_0_K_eV": {"Mg": -4.85, "La": -7.98}, "in_equilibrium_with": ["solid MgO from the Materials Project", "solid RhO₂ from the Materials Project"]}}, "structure": {"cell": {"a": 5.751, "b": 7.904, "c": 5.516}, "sites": [["La", "4c", 0.0616, 0.25, 0.4843], ["Rh", "4a", 0, 0, 0], ["O", "4c", 0.4759, 0.25, 0.5966], ["O", "8d", 0.2004, 0.5493, 0.6951]], "relaxed_in": "r²SCAN", "starting_structure": "a measured one from the Crystallography Open Database"}, "ground_state": {"method": "r²SCAN", "program": "our DFT code", "energy_above_hull_meV_per_atom": 0, "magnetic_order": "none"}, "notes_on_the_results": {"notes": ["Aligned by the mean electrostatic potential, HSE06's valence-band top lies 1.00 eV below r²SCAN's, and its conduction-band bottom 0.32 eV above r²SCAN's, whose gap is 0.81 eV with the supercell's settings. Unless it is said below, a deep level stays put while those edges move, so its depth changes by that edge's shift.", "The level (0/−1) is shallow: no deeper state of its hole was found by a search that began in PBEsol, and a hydrogen-like model with a calculated band mass of 1.8 free-electron masses binds it by roughly 0.056 eV.", "At a charge of −1, it has 6 O at 2.03 to 2.91 Å, where La had 8 O at 2.36 to 2.75 Å (of which 2 O are now 2.99 to 3.02 Å away).", "O₂ is taken as no richer than at 1000 K and 1 bar, and all else is at 0 K. With the Fermi level less than 0.11 eV below the conduction-band bottom its energy is below zero, so it would form until it had pushed the Fermi level back.", "The remaining notes are on the crystal's structure and ground state.", "Learned potentials relaxed some other structures of this formula and put them higher, and DFT didn't calculate them, so one may still be lower.", "In our tests on compounds of Rh, Ir, Pd, Pt or Au with oxygen or a halogen, so narrow a gap in r²SCAN was typically 45 to 65% narrower than HSE06's, which may itself be too wide."]}, "run_times": {"this_property": ["Our DFT code, r²SCAN single point (20 atoms, 36 k-points): 9 s on 4 vCPUs (AMD EPYC).", "Our DFT code, HSE06 single point with band energies (20 atoms, 64 k-points, bands at 1 k-point): 3.4 min on 16 vCPUs (AMD EPYC).", "Our DFT code, r²SCAN single point with band energies (20 atoms, 90 k-points, bands at 4 k-points): 16 s on 4 vCPUs (AMD EPYC).", "Our DFT code, r²SCAN DFPT Γ-point phonons, permittivity and Born charges with their ground state (20 atoms, 96 k-points, further k-points of its own for the field's response): 2.0 min on 16 vCPUs (AMD EPYC).", "pydefect, finite-size charge corrections, 13 runs: 2 to 3 s each on 4 vCPUs (AMD EPYC), summing to 34 s.", "Its runs, timed or not, include those on the perfect crystal, and any on an element, but not those behind its hull of competing phases."]}}